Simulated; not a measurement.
{"formula": "La3Fe2Si7", "space_group": "Cmmm", "property": "altermagnetism and spin splitting", "method": {"name": "r²SCAN", "program": "dft", "known_error": "Its classing of a given order agreed with a second analysis for all 137 antiferromagnets in our tests, so it is as sure as the calculated order and structure."}, "notes": ["The remaining notes are on the crystal's structure and ground state.", "r²SCAN puts the magnetic metals Cr, Fe and Co too low in energy beside many of their compounds, so one that has been made can seem unstable, most of all where that element is among its competing phases.", "r²SCAN can give a metal moments that are too large, or that the real one lacks, and can choose the wrong order."], "values": {"is_altermagnet": false, "largest_spin_moment_within_a_sphere_μB": 1.56}, "structure": {"cell": {"a": 4.171, "b": 25.448, "c": 4.283}, "sites": [["La", "2a", 0, 0, 0], ["La", "4j", 0, 0.3158, 0.5], ["Fe", "4i", 0, 0.1263, 0], ["Si", "2c", 0.5, 0, 0.5], ["Si", "4i", 0, 0.2205, 0], ["Si", "4i", 0, 0.4103, 0], ["Si", "4j", 0, 0.0894, 0.5]], "relaxed_in": "r²SCAN", "starting_structure": "a guess, made by putting other elements into a structure that a learned potential had relaxed, and scaling its cell"}, "ground_state": {"method": "r²SCAN", "program": "dft", "energy_above_hull_meV_per_atom": 156, "magnetic_order": "antiferromagnetic"}, "notes_on_the_results": {"notes": ["In the calculated order, spins are opposed in all of the Fe–Fe pairs at 4.17 Å and in all at 4.28 Å. The real crystal's pattern can be another.", "It isn't an altermagnet, since a translation takes one spin's atoms to the other's, which makes the two spins' bands the same at every k-point. None of the orders that were searched is one."]}}